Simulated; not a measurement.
{"formula": "In5P3S3", "space_group": "Pmm2", "property": "effective masses", "method": {"name": "r²SCAN+rVV10 without spin–orbit coupling or phonons, as the bare bands' conductivity masses, averaged over each edge's carriers at 300 K", "program": "The DFT code and BoltzTraP2 26.3.1", "known_error": "In our tests against HSE06 with spin–orbit coupling, r²SCAN's mean masses were 8% off for the electrons of 12 semiconductors and 13% off for the holes of nine, which were mostly too light."}, "notes": ["A carrier's mass is the harmonic mean over directions.", "The distance to the next band is the least at one k-point, among the states within 0.1 eV of the edge.", "Values are capped at 50 mₑ. A heavier mass is only rough, and the interpolation's noise can make it far too light.", "The remaining notes are on the crystal's structure and ground state.", "The gap in r²SCAN+rVV10 is typically 20 to 30% too narrow, by our tests."], "structure": {"cell": {"a": 4.084, "b": 12.206, "c": 5.789}, "sites": [["In", "1a", 0, 0, 0], ["In", "2g", 0, 0.3456, 0.0117], ["In", "2h", 0.5, 0.1722, 0.5046], ["P", "1c", 0.5, 0, 0.2577], ["P", "2g", 0, 0.174, 0.761], ["S", "1b", 0, 0.5, 0.7552], ["S", "2h", 0.5, 0.3451, 0.2736]], "relaxed_in": "r²SCAN+rVV10", "starting_structure": "a calculated one, made by putting other elements into a structure from the Materials Project or the Crystallography Open Database and relaxing it with the learned potential PET-OMat"}, "values": {"electron_mass_mₑ": 0.16, "electron_masses_by_direction_mₑ": {"along a": 0.15, "along c": 0.16, "along b": 0.17}, "electron_density_of_states_mass_mₑ": 0.15, "effective_density_of_conduction_states_at_300_K_per_cm3": 1.5e+18, "conduction_bottom_at": "Γ", "distance_to_the_next_conduction_band_eV": 1.03, "hole_mass_mₑ": 1.5, "hole_masses_by_direction_mₑ": {"along a": 0.57, "along c": 5.5, "along b": "over 50"}, "hole_density_of_states_mass_mₑ": 3.1, "effective_density_of_valence_states_at_300_K_per_cm3": 1.4e+20, "valence_top_at": "Γ", "distance_to_the_next_valence_band_eV": 0.17}, "ground_state": {"method": "r²SCAN+rVV10", "program": "dft", "energy_above_hull_meV_per_atom": 42, "magnetic_order": "none"}, "notes_on_the_results": {"notes": ["Holes, whose edge lies at Γ: 0.57 mₑ along a, 5.47 along c and 290 along b, with a harmonic mean of 1.54. Their density-of-states mass, with all bands and valleys, is 3.11 mₑ. At the edge's own wavevector, the next band lies 0.17 eV lower. Among the states within 0.1 eV of the edge, that vertical distance is no smaller."]}, "run_times": {"this_property": ["r²SCAN+rVV10 single point with band energies, 2 runs (11 atoms, 32 k-points): 12 s (bands at 1 k-point) and 26 s (bands at 42 k-points) on 4 vCPUs (AMD EPYC).", "r²SCAN+rVV10 single point with band energies, 5 runs (11 atoms, 32 k-points): from 11 s (bands at 63 k-points) to 21 s (bands at 320 k-points) on 16 vCPUs (AMD EPYC), summing to 78 s.", "BoltzTraP2, band interpolation and Boltzmann transport (11 atoms, 5 bands, 338 irreducible k-points): 11 s on 4 vCPUs (Intel Xeon).", "Together these used 24 vCPU-minutes."]}}